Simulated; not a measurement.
{"formula": "MnCoNi4", "space_group": "Pmmm", "property": "magnetic ground state among collinear orders", "method": {"name": "r²SCAN", "program": "dft", "known_error": "On metals of V to Ni other than oxides and halides in our tests, it told rightly whether a magnet has a net moment or is an antiferromagnet in 82 of 96, made strong magnets' net moments 14% too large on average, and gave moments to 13 of 22 that have no magnetic order. Its competing phases and elements may have used any of our builds. Put on one zero, their energies agreed within 0.13 meV per atom in nine of ten, but about one magnetic run in fifty ended in another state."}, "notes": ["The moments are spins alone, and a site's is that within a sphere whose radius is about 0.4 of its atom's shortest bond.", "A label such as Ni1 counts that element's sites, in the structure's order.", "Moments that are too large can reverse the polarisation's sign, as they do in iron.", "r²SCAN puts the magnetic metals Cr, Fe and Co too low in energy beside many of their compounds, so one that has been made can seem unstable, most of all where that element is among its competing phases.", "In our tests r²SCAN made most magnetic metals' net moments too large, a few by over half. A weak moment can be several times too large, and even a large one may not be real."], "caution": "Some of these results are doubtful; see the notes after them.", "structure": {"cell": {"a": 2.53, "b": 3.452, "c": 7.593}, "sites": [["Mn", "1a", 0, 0, 0], ["Co", "1h", 0.5, 0.5, 0.5], ["Ni", "2q", 0, 0, 0.3389], ["Ni", "2t", 0.5, 0.5, 0.1745]], "relaxed_in": "r²SCAN", "starting_structure": "a calculated one from the Alexandria database"}, "values": {"magnetic_order": "ferromagnetic", "kind_of_order_is_decided_in_this_method": true, "net_moment_μB_per_formula_unit": 8.14, "magnetisation_T": 1.43, "site_moments_μB": {"Mn": 3.54, "Co": 2.03, "Ni1": 0.78, "Ni2": 0.69}, "spin_polarisation_at_fermi_level_percent": -64, "list_of_orders": [{"order": "parallel spins", "energy_meV_per_magnetic_atom": 0}, {"order": "spins opposed in none of the Mn–Mn pairs at 2.53 Å, none at 3.45 Å and half of the Co–Mn pairs at 4.36 Å", "energy_meV_per_magnetic_atom": 28}, {"order": "spins opposed in half of the Mn–Mn pairs at 2.53 Å, all at 3.45 Å and half of the Co–Mn pairs at 4.36 Å", "energy_meV_per_magnetic_atom": 32}, {"order": "Co opposed to Mn (spins opposed in none of the Mn–Mn pairs at 2.53 Å, none at 3.45 Å and all of the Co–Mn pairs at 4.36 Å)", "energy_meV_per_magnetic_atom": 59}, {"order": "spins opposed in all of the Mn–Mn pairs at 2.53 Å, none at 3.45 Å and half of the Co–Mn pairs at 4.36 Å", "energy_meV_per_magnetic_atom": 73}]}, "ground_state": {"method": "r²SCAN", "program": "dft", "energy_above_hull_meV_per_atom": 87}, "notes_on_the_results": {"notes": ["By their coarse meshes of k-points, the list's energies can be several meV off.", "The polarisation is averaged over about 0.1 eV, and is negative since it favours the minority spin.", "This is the lowest state found from ten collinear starts. The list's distances and energies, per Mn or Co or Ni atom, are from rougher runs with fewer k-points, on the structure relaxed from parallel spins. With the two compared states relaxed and with the full k-points, the best other state lies 26 meV per Mn or Co or Ni atom higher. The list leaves out further states, from +48 up."]}}